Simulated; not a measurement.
{"formula": "La5V3O7Se6", "space_group": "Pmmn", "property": "relaxed structure and formation energy", "method": {"name": "r²SCAN", "program": "dft", "known_error": "On oxides and halides in our tests, it missed measured formation enthalpies by 0.07 eV per atom and volumes by 1% on average. Its competing phases and elements may have used one too. Put on one zero, their energies agreed within 0.13 meV per atom in nine of ten, but about one magnetic run in fifty ended in another state."}, "notes": ["One compound that might be among its lowest competing phases, La₁₃V₇O₁₅Se₁₆ (space group Cmc2_1, with 102 atoms in its primitive cell), went uncalculated, so the energy above the hull may be too low.", "A learned potential took the relaxation's first steps, and DFT finished it. No distortion of lower symmetry was looked for, except any that an order of spins or orbitals brings, so the crystal may be unstable against one.", "The hull is built from a list of measured and predicted phases of these elements, in the same method. Most of those were relaxed by a learned potential and then loosely by DFT, which in a few left the potential's cell as it was.", "In our tests the cohesive energies of 22 transition metals missed by 0.4 eV per atom on average, and a compound carries its elements' errors in proportion.", "The states at the Fermi level are averaged over about 0.1 eV.", "A label such as La1 counts that element's sites, in the structure's order.", "Our list of phases has no other structure of this formula, so none was compared.", "Without a U, r²SCAN can turn an insulating oxide or halide with moments into a metal.", "r²SCAN can give a metal moments that are too large, or that the real one lacks, and can choose the wrong order."], "caution": "Some of these results are doubtful; see the notes after them.", "structure": {"origin_choice": 2, "cell": {"a": 3.917, "b": 18.22, "c": 10.526}, "sites": [["La", "2a", 0.25, 0.25, 0.2255], ["La", "4e", 0.25, 0.0847, 0.5906], ["La", "4e", 0.25, 0.6355, 0.0192], ["V", "2b", 0.25, 0.75, 0.3124], ["V", "4e", 0.25, 0.0572, 0.2517], ["O", "2b", 0.25, 0.75, 0.8998], ["O", "4e", 0.25, 0.1274, 0.1157], ["O", "4e", 0.25, 0.5024, 0.3944], ["O", "4e", 0.25, 0.6515, 0.2927], ["Se", "2a", 0.25, 0.25, 0.5347], ["Se", "2a", 0.25, 0.25, 0.8622], ["Se", "4e", 0.25, 0.0148, 0.8553], ["Se", "4e", 0.25, 0.6318, 0.6425]], "relaxed_in": "r²SCAN", "before_relaxation": {"source": "a measured one from the Crystallography Open Database", "space_group": "Pmmn", "origin_choice": 2, "cell": {"a": 3.911, "b": 18.174, "c": 10.467}, "sites": [["La", "2a", 0.25, 0.25, 0.226], ["La", "4e", 0.25, 0.0846, 0.5898], ["La", "4e", 0.25, 0.6351, 0.0206], ["V", "2b", 0.25, 0.75, 0.3104], ["V", "4e", 0.25, 0.0565, 0.25], ["O", "2b", 0.25, 0.75, 0.9003], ["O", "4e", 0.25, 0.1282, 0.1153], ["O", "4e", 0.25, 0.502, 0.3958], ["O", "4e", 0.25, 0.6507, 0.291], ["Se", "2a", 0.25, 0.25, 0.5341], ["Se", "2a", 0.25, 0.25, 0.8614], ["Se", "4e", 0.25, 0.0155, 0.8571], ["Se", "4e", 0.25, 0.6321, 0.6422]]}}, "values": {"formation_energy_eV_per_atom": -2.693, "energy_above_hull_meV_per_atom": 0, "cohesive_energy_eV_per_atom": 5.97, "band_gap_eV": 0.0, "states_at_fermi_level_per_eV_per_atom": 0.34, "unenhanced_sommerfeld_coefficient_mJ_per_K2_per_mol_of_atoms": 0.81, "density_g_per_cm3": 6.34, "volume_Å3_per_atom": 17.89, "magnetic_order": "ferromagnetic", "kind_of_order_is_decided_in_this_method": false, "net_moment_μB_per_formula_unit": 4.0, "dimensions_of_bonding": 3, "is_polar": false, "nearest_neighbours_Å": {"V–O": 1.81, "La–O": 2.36, "V–Se": 2.53}, "neighbours": {"La1": "4 O (2 at 2.36 and 2 at 2.51 Å) and 5 Se (4 at 3.23 and 1 at 3.25 Å) [1 more Se at 3.82 Å]", "La2": "5 O (2 at 2.47, 1 at 2.60 and 2 at 2.61 Å) and 4 Se (1 at 3.06, 1 at 3.07 and 2 at 3.25 Å) [1 more Se at 3.98 Å]", "La3": "4 O (2 at 2.42, 1 at 2.44 and 1 at 2.89 Å) and 5 Se (2 at 3.12, 2 at 3.23 and 1 at 3.24 Å) [1 more Se at 3.97 Å]", "V1 and V2": "2 O at 1.81 to 1.92 Å (167 to 174° apart) and 4 Se at 2.53 to 2.69 Å [VO₂Se₄ octahedron, uneven bonds, angles 83 to 101°]", "O1": "4 La (2 at 2.36 and 2 at 2.44 Å)", "O2 and O3": "1 V at 1.85 to 1.92 Å and 3 La at 2.42 to 2.60 Å", "O4": "1 V at 1.81 Å and 3 La (2 at 2.61 and 1 at 2.89 Å)", "Se1": "2 V at 2.53 Å (101° apart) and 3 La (2 at 3.07 and 1 at 3.25 Å)", "Se2, Se3 and Se4": "2 V at 2.61 to 2.69 Å (94 to 97° apart) and 4 La at 3.06 to 3.25 Å"}, "shortest_distances_of_other_pairs_Å": {"La–V": 3.52, "La–La": 3.85, "V–V": 3.92}, "lowest_mixture_of_other_formulas": [{"formula": "La2Se3", "space_group": "Pnma", "share_of_atoms": 0.476, "formation_energy_eV_per_atom": -2.348, "structure_is_by_analogy": true}, {"formula": "LaVO4", "space_group": "I4_1/amd", "share_of_atoms": 0.286, "formation_energy_eV_per_atom": -3.287, "structure_is_from": "the Materials Project"}, {"formula": "V2O3", "space_group": "C2/c", "share_of_atoms": 0.238, "formation_energy_eV_per_atom": -2.653, "structure_is_from": "the Materials Project"}], "energy_above_that_mixture_meV_per_atom": -4}, "measured": ["Measured at 293 K: a = 3.911 Å, b = 18.174 Å and c = 10.467 Å (Peschke et al., Dalton Transactions, 2017; COD 7042687). The relaxed volume is 1.0% larger. In the measured cell, the relaxed fractional coordinates put every atom within 0.03 Å of its measured place.", "Measured: volume 17.71 Å³/atom (293 K, diffraction)."], "notes_on_the_results": {"notes": ["Through its 4 O and 5 Se, La1 shares faces with 4 La and 2 V, edges with 4 La, and corners with 4 La and 6 V. Through its 5 O and 4 Se, La2 shares faces with 3 La and 1 V, edges with 4 La and 4 V, and corners with 4 La and 2 V. Through its 4 O and 5 Se, La3 shares faces with 3 La and 1 V, edges with 6 La and 3 V, and corners with 3 La and 4 V. Through its 2 O and 4 Se, V1 shares faces with 2 La, edges with 4 La and 2 V, and corners with 6 La. Through its 2 O and 4 Se, V2 shares faces with 2 La, edges with 5 La and 2 V, and corners with 6 La.", "The formation energy is relative to double hcp La, bcc V, O₂ molecules and trigonal Se.", "The LaVO₄ in the mixture lies 10 meV per atom below a measured form, which is in space group P2_1/c (COD 2300278).", "The relaxed crystal is itself among the listed phases, and the Materials Project or the COD lists a sample in its space group.", "The magnetic order is undecided, since the lowest states are too close to rank with confidence.", "Its Fermi level lies about 0.1 eV above a gap of about 0.6 eV, with 2 electrons between them for every 42 atoms."]}, "run_times": {"relaxation_and_ground_state": ["The learned potential PET-OMat, first guess at the structure, which DFT may not use (42 atoms): 11 s on 4 vCPUs (AMD EPYC).", "r²SCAN single point, 28 runs: from 32 s (42 atoms, 16 k-points, spin-polarised) to 3.3 min (42 atoms, 128 k-points, spin-polarised) on 16 vCPUs (AMD EPYC), summing to 46 min.", "r²SCAN relaxation (42 atoms, 48 k-points, spin-polarised, 6 steps): 2.0 min on 16 vCPUs (AMD EPYC).", "r²SCAN single point with band energies, 2 runs (42 atoms, 128 k-points, spin-polarised): 1.8 min (bands at 4 k-points) and 3.9 min (bands at 96 k-points) on 16 vCPUs (AMD EPYC).", "Together these used 14 vCPU-hours."]}}